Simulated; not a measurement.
{"formula": "KCr(CO3)(PO4)", "space_group": "P2_1", "property": "magnetic ordering temperature, exchange couplings and magnons", "method": {"name": "r²SCAN+U (U = 1 eV on Cr) fit to collinear orders' energies, with a classical Monte Carlo", "program": "The DFT code and UppASD 6.0.2", "known_error": "On oxides and fluorides with a U it was mostly too low, and came within a quarter of the measured ordering temperature for 7 of 9 in our first test but only 1 of 11 in a second, where it gave 0.1 to 2 times the measured one, and it was far too high for a ferromagnetic iodide."}, "notes": ["These values belong to the calculated collinear order, which may well not be the real one, and another order would have others.", "The couplings are from the energies of collinear orders, with the relaxed crystal held. 16 runs were made, in cells of up to 44 atoms. The k-meshes have 32 to 75 points.", "The Curie–Weiss temperature is much rougher than an ordering temperature, and can have the wrong sign where couplings compete.", "A coupling's neighbours are the number of such pairs that an atom of its first site has, on average.", "With the same couplings, quantum spins S would have mean-field and Curie–Weiss temperatures (S + 1)/S times as large as these classical ones.", "With a U the couplings and magnons may still be too strong. Classical spins order too low, which can hide that in the temperature.", "The remaining notes are on the crystal's structure and ground state.", "r²SCAN+U can choose the wrong magnetic order, or give one to a crystal that really has none."], "caution": "Some of these results are doubtful; see the notes after them.", "values": {"curie_temperature_K": 19, "mean_field_temperature_K": 44, "curie_weiss_temperature_K": 44, "model_keeps_the_order": true, "magnon_bandwidth_meV": 21, "spin_wave_stiffness_meV_Å2": 14, "exchange_stiffness_pJ_per_m": 0.08, "mean_spins_with_what_they_induce_μB": {"Cr": 2.0}, "chief_couplings": [{"pair": "Cr–Cr", "distance_Å": 4.8, "neighbours": 2, "J_meV": 4.32}, {"pair": "Cr–Cr", "distance_Å": 5.01, "neighbours": 2, "J_meV": 0.24}, {"pair": "Cr–Cr", "distance_Å": 5.08, "neighbours": 2, "J_meV": 0.81}, {"pair": "Cr–Cr", "distance_Å": 6.15, "neighbours": 2, "J_meV": 0.23}, {"pair": "Cr–Cr", "distance_Å": 7.19, "neighbours": 2, "J_meV": 0.02}, {"pair": "Cr–Cr", "distance_Å": 7.93, "neighbours": 2, "J_meV": 0.12}]}, "structure": {"cell": {"a": 5.014, "b": 6.15, "c": 9.405, "beta": 81.18}, "sites": [["K", "2a", 0.0958, 0, 0.3419], ["Cr", "2a", 0.2681, 0.9292, 0.842], ["C", "2a", 0.4573, 0.9257, 0.5962], ["P", "2a", 0.3061, 0.4267, 0.9352], ["O", "2a", 0.1966, 0.9258, 0.6415], ["O", "2a", 0.0955, 0.4238, 0.0704], ["O", "2a", 0.2667, 0.622, 0.8384], ["O", "2a", 0.2682, 0.2314, 0.837], ["O", "2a", 0.5665, 0.9298, 0.4706], ["O", "2a", 0.4093, 0.9282, 0.0257], ["O", "2a", 0.5906, 0.9208, 0.7085]], "relaxed_in": "r²SCAN+U (U = 1 eV on Cr)", "starting_structure": "a calculated one from the Materials Project"}, "ground_state": {"method": "r²SCAN+U", "program": "dft", "energy_above_hull_meV_per_atom": 51, "magnetic_order": "ferromagnetic", "kind_of_order_is_decided_in_this_method": false}, "notes_on_the_results": {"notes": ["They are fitted to E = −Σ J e·e over pairs of unit vectors, so a positive J favours parallel spins. There are 7 couplings, out to 8.0 Å, which take in those of longer bonds. Of the couplings, 1 is too small to tell from none, and taken as none. The fit has no separate term for one bond within that reach, at 7.93 Å, so its coupling is either missing or taken in by others. The fit misses the energies by 0.01 meV per spin, where those energies span 10 meV per spin.", "All of one atom's couplings add up to: Cr +11.5 meV.", "In the model this order is stable against every small turn, so no spiral, canting or other order lies lower.", "In one direction its order has next to no stiffness, since its layers or chains are hardly coupled or since couplings cancel, and a lone layer or chain of such spins never quite orders. So the Monte Carlo's figure is only an estimate: the temperature at which the order spreads across the finite sample that was simulated, or across one of its layers. Whether and where the real crystal orders would depend on its anisotropy and on quantum fluctuations, which are left out.", "The magnons are from linear spin-wave theory without anisotropy. Their stiffness is the geometric mean of three principal values that run from 1.6 to 62 meV Å².", "The remaining notes are on the crystal's structure and ground state.", "The crystal's relaxation moved far from the starting structure.", "The magnetic order is undecided, since the lowest states are too close to rank with confidence.", "In our tests on oxides of tetravalent or pentavalent Cr, so narrow a gap in r²SCAN with a U was typically a quarter of HSE06's. So it may be several times too narrow, though the only one that we could set against measurement was too wide."]}, "run_times": {"this_property": ["r²SCAN+U single point, 16 runs (spin-polarised): from 10 s (22 atoms, 75 k-points) to 60 s (44 atoms, 40 k-points) on 16 vCPUs, summing to 7.1 min.", "UppASD, classical Heisenberg Monte Carlo temperature scan with the model's ground state and spin waves (2 spins and 12 couplings per cell, supercells of some thousands of spins): 54 s on 16 vCPUs (AMD EPYC).", "Together these used 2.1 vCPU-hours."]}}